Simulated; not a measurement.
{"formula": "Yb4Ge3O9F6", "space_group": "Cmcm", "property": "electric field gradients and quadrupole couplings", "method": {"name": "r²SCAN", "program": "dft", "known_error": "In our tests on 74 crystals, none a known magnet or with a U, 83 quadrupole couplings lay typically 10% from the measured ones, but small ones can be far off, and in four salts with nearly degenerate d orbitals Fe's Mössbauer splittings were mostly 1.6 to 3 times too large."}, "notes": ["The gradients are for atoms at rest. Vzz is the tensor's principal value of largest size. A coupling is the size of eQVzz/h, for the isotope's tabulated quadrupole moment Q (Stone, IAEA, INDC(NDS)-0833, 2021). A site's number counts its element's sites in the structure's order.", "Spin–orbit coupling is left out, which can move the gradients at and beside Yb. In our tests it moved some heavy elements' by next to nothing, and Bi's in Bi₂Se₃ by over half.", "The gradients are those of the magnetic state, whose order, uneven filling of the orbitals or slight distortion can give a site a gradient or an asymmetry that the structure's symmetry forbids. Where it makes a site's atoms differ, the largest is given. An NQR line leaves out the hyperfine field of that order, which would split it.", "The remaining notes are on the crystal's structure and ground state.", "r²SCAN binds trivalent Yb too weakly, by about 0.6 eV for each Yb atom beyond its usual error, and divalent YbCl₂ by 0.4, in our tests against measurement. It also puts Yb's filled 4f levels too high, which narrows the gap of a compound of divalent Yb or closes it.", "Beside the open 4f shell of trivalent Ce, Eu or Yb, the gap in r²SCAN usually opens at the 4f levels, and was 4 to 8 times too narrow in our tests on five oxides.", "With spin–orbit coupling a gap in r²SCAN is usually too narrow, so it needn't be nearer the real one than the gap without.", "r²SCAN can choose the wrong magnetic order, or give one to a crystal that really has none."], "caution": "Some of these results are doubtful; see the notes after them.", "values": {"sites": {"Yb1": {"Vzz_1e21_V_per_m2": null}, "Yb2": {"Vzz_1e21_V_per_m2": null}, "Ge1": {"Vzz_1e21_V_per_m2": -1.99, "asymmetry": 0.08, "isotope": "73Ge", "quadrupole_coupling_size_MHz": 9.44, "highest_NQR_line_MHz": 1.57}, "Ge2": {"Vzz_1e21_V_per_m2": -5.4, "asymmetry": 0.28, "isotope": "73Ge", "quadrupole_coupling_size_MHz": 25.6, "highest_NQR_line_MHz": 4.24}, "O1": {"Vzz_1e21_V_per_m2": 8.57, "asymmetry": 0.22, "Vzz_axis": "along c", "isotope": "17O", "quadrupole_coupling_size_MHz": 5.31, "highest_NQR_line_MHz": 1.58}, "O2": {"Vzz_1e21_V_per_m2": 8.89, "asymmetry": 0.48, "Vzz_axis": "towards a neighbouring Ge", "isotope": "17O", "quadrupole_coupling_size_MHz": 5.5, "highest_NQR_line_MHz": 1.59}, "O3": {"Vzz_1e21_V_per_m2": 9.06, "asymmetry": 0.45, "Vzz_axis": "towards a neighbouring Ge", "isotope": "17O", "quadrupole_coupling_size_MHz": 5.61, "highest_NQR_line_MHz": 1.62}, "O4": {"Vzz_1e21_V_per_m2": -9.4, "asymmetry": 0.87, "Vzz_axis": "at 85° to its shortest bond (to Ge)", "isotope": "17O", "quadrupole_coupling_size_MHz": 5.82, "highest_NQR_line_MHz": 1.57}, "F1": {"Vzz_1e21_V_per_m2": 4.01, "asymmetry": 0.3}, "F2": {"Vzz_1e21_V_per_m2": 5.04, "asymmetry": 0.21}, "F3": {"Vzz_1e21_V_per_m2": -4.39, "asymmetry": 0.26}}}, "structure": {"cell": {"a": 14.775, "b": 10.664, "c": 7.008}, "sites": [["Yb", "8g", 0.1282, 0.2079, 0.25], ["Yb", "8g", 0.1454, 0.562, 0.25], ["Ge", "4a", 0, 0, 0], ["Ge", "8g", 0.1565, 0.8812, 0.25], ["O", "4c", 0, 0.0576, 0.25], ["O", "8g", 0.2109, 0.025, 0.25], ["O", "8g", 0.2203, 0.7451, 0.25], ["O", "16h", 0.0892, 0.1259, 0.5418], ["F", "4c", 0, 0.3054, 0.25], ["F", "4c", 0, 0.5919, 0.25], ["F", "16h", 0.1422, 0.3879, 0.0615]], "relaxed_in": "r²SCAN", "starting_structure": "a calculated one from the Materials Project"}, "ground_state": {"method": "r²SCAN", "program": "dft", "energy_above_hull_meV_per_atom": 0, "magnetic_order": "ferromagnetic", "kind_of_order_is_decided_in_this_method": false}, "notes_on_the_results": {"notes": ["In 10²¹ V/m², Vzz comes out as −10.4 (asymmetry 0.22) at Yb1 and +6.99 (asymmetry 0.36) at Yb2. That isn't given as a value, since the f shell may be partly filled, and this calculation can't be relied on for which of its orbitals are filled.", "By Löwdin's projections, O2's p orbital along the axis of Vzz holds 1.54 electrons, and the two across it 1.75 each on average; O3's p orbital along the axis of Vzz holds 1.53 electrons, and the two across it 1.75 each on average; O4's p orbital along the axis of Vzz holds 1.83 electrons, and the two across it 1.61 each on average. These counts move charge from anions to cations, so they compare only between sites with like neighbours, and to about 0.03 electron. In our tests such counts followed large changes of a gradient, but not always those of about 10%.", "Where the asymmetry is near 1, Vzz's sign and axis say little.", "The remaining notes are on the crystal's structure and ground state.", "The magnetic order is undecided, since the lowest states are too close to rank with confidence.", "The gap depends on the order: in r²SCAN and on the same k-points, another state, with opposed spins and no net moment, has a gap that is 0.10 eV wider.", "The ground state's band edges weren't searched for again with spin–orbit coupling, so its gap with that may be too wide."]}, "run_times": {"this_property": ["r²SCAN single point with electric field gradients (44 atoms, 72 k-points, spin-polarised): 3.5 min on 16 vCPUs (AMD EPYC).", "r²SCAN single point (44 atoms, 72 k-points, spin-polarised): 5.5 min on 16 vCPUs (AMD EPYC).", "Together these used 2.4 vCPU-hours."]}}